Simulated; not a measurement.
{"formula": "Y5Pt3", "space_group": "P6_3/mcm", "property": "orbital make-up of the electronic states", "method": {"name": "r²SCAN, with Löwdin's projections of the states", "program": "our DFT code", "known_error": "In our tests on 61 crystals, our DFT code and VASP agreed within 0.05 eV on a centre and 1 point on a share nine times in ten, but another choice of orbitals often changes a share by 10 to 60% of itself, and typically moves a centre by 0.1 eV, or by 0.3 for an early metal's d and 0.7 for a metal's p."}, "notes": ["Our DFT code projects the states on free atoms' orbitals, made orthogonal by Löwdin's method, and our own script averages over energy, so counts and shares are approximate.", "A shell's centre is the mean energy of the middle 80% of its filled states, over all its element's atoms, and its marks are the means around their 10% and 90% points. Its count includes its share of the bonds, so a formally empty shell has one too.", "Energies are from the Fermi level, and states are counted down to −12 eV, or −17 for Y 4d. A shell may have gaps between its marks, so its centre is a mean and needn't be a level. Weight in a distant band can pull a mark far out, and the centre too.", "Densities of states are of both spins, and are converged to about 5%, except beside narrow peaks and in dips. Those at the Fermi level are averaged over about 0.1 eV, so beside a steep edge they take in its tail.", "The rest of the states lies in shells that aren't named, such as most elements' outer s, or in no orbital, as between the atoms. Most metals' empty p shells aren't projected on, so their neighbours' counts and shares take in part of that weight.", "The d shell of Y is wide enough to take in part of the neighbours' states, so its weight in the filled states and at the Fermi level can be too high.", "These states are calculated without spin–orbit coupling, which would split Pt 5d.", "The remaining notes are on the crystal's structure and ground state.", "A real form can lie above another if it is made at high pressure or temperature. DFT can also misrank two forms, as r²SCAN puts rutile above anatase, and hcp Co above bcc."], "structure": {"cell": {"a": 8.445, "c": 6.193}, "sites": [["Y", "4d", "1/3", "2/3", 0], ["Y", "6g", 0.248, 0, 0.25], ["Pt", "6g", 0.6055, 0, 0.25]], "relaxed_in": "r²SCAN", "starting_structure": "a calculated one from the Materials Project"}, "values": {"filled_shells": {"Y 4d": {"electrons_per_atom": 2.0, "centre_eV": -2.27, "lower_mark_eV": -4.6, "upper_mark_eV": -0.2}, "Pt 5d": {"electrons_per_atom": 9.0, "centre_eV": -3.68, "lower_mark_eV": -4.3, "upper_mark_eV": -2.9}}, "states_at_the_fermi_level_per_eV_per_atom": 0.9, "mean_states_per_eV_per_atom_in_ranges_from_the_fermi_level": {"−1.5 to 0 eV": 0.57, "−0.3 to 0 eV": 0.7, "0 to 0.3 eV": 0.99, "0 to 1.5 eV": 1.07}, "shares_at_the_fermi_level_percent": {"Y 4d": 74, "Pt 5d": 6, "the rest": 21}, "states_at_the_fermi_level_per_eV_per_atom_of_its_element": {"Y 4d": 1.06, "Pt 5d": 0.14}}, "ground_state": {"method": "r²SCAN", "program": "our DFT code", "energy_above_hull_meV_per_atom": 41, "magnetic_order": "none"}, "notes_on_the_results": {"notes": ["Within 1.5 eV of the Fermi level the density of states, per eV and atom and averaged over about 0.1 eV, is highest (1.44) at +0.75 eV. Within 1.5 eV of the Fermi level it is lowest (0.28) at −1.10 eV.", "The remaining notes are on the crystal's structure and ground state.", "The crystal lies 41 meV per atom above another structure of this formula, one from Alexandria in space group P4/ncc."]}, "run_times": {"this_property": ["Our DFT code, r²SCAN single point with density of states (16 atoms, 150 k-points, 891-point k-mesh for the density of states): 31 s on 16 vCPUs (AMD EPYC)."]}}